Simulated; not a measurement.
{"material": "amorphous HfO₂", "defect": "interstitial Fe", "method": "These results are calculated by density functional theory, in the hybrid HSE06 unless a key names another functional. The film is modelled by 6 periodic cells, with no surface, which were chosen from 12 for a low energy and a wide gap. First the learned potential PET-MAD-S 1.6 quenched them from the melt at about 70 K/ps, with springs to keep hot anions from pairing. r²SCAN then aged each by keeping whichever of over 100 local disturbances lowered it, and r²SCAN+rVV10 relaxed it to zero stress. Plain r²SCAN then relaxed its atoms once more. Each site is a random hollow of a cell. The film only relaxes about the defect, and isn't melted or annealed with it, so an impurity that was there during growth may be bonded otherwise. The search can move the defect by a bond or more, and to another place at each charge. Our plane-wave PAW DFT code relaxed each charge at fixed volume and spin, first in r²SCAN (500 eV) from distorted starts and from the neighbouring charges' structures, and then in HSE06 (450 eV) from the best of those, and at some sites also from the bond that two holes make in the cell with nothing added, at Γ. Spin–orbit coupling and zero-point motion are left out. Charged cells have Kumagai and Oba's correction, and vertical levels that of Gake et al., both in our own code, with the film's dielectric constants from perturbation theory in r²SCAN, at Γ in one to three of its cells. A carrier that is trapped away from the defect gets a point charge of its own, even in a neutral cell. Where such a neutral has one pair and no spin, the defect's point charge is shifted by the dipole of the ions' moves. With a distant carrier the correction is rough, and can be off by more than the error stated below.", "known_error": "In our tests, mostly on vacancies, H and main-group guests in oxides and nitrides, a site's thermodynamic level in HSE06 moved by 0.05 eV in VASP at the same structures (root mean square), by 0.2 in a cell four times as large, and by 0.2 with 60% more starts, which moved a mean of six sites by 0.1. Most hardly moved, and a few by 1 eV or more. Those starts moved HSE06's vertical levels by 0.4 eV, and formation energies in both HSE06 and r²SCAN by 0.2, apart from two sites in Si₃N₄. Where we compared them, HSE06's gaps of such cells lay from about 1.5 eV under measured ones (SiO₂ and AlN) to about 1 over (Nb₂O₅), so whether a level near an edge is in a real film's gap isn't settled.", "check_against_measurements": "In HSE06, eleven vertical levels in amorphous oxides were 0.9 eV from measured absorption, photoemission and detrapping energies (root mean square), which misses our bar of 0.6, though an absorption also has the attraction that these leave out. The error in a change was 1.2 eV, against 2.1 for predicting none. HSE06's thermodynamic levels in two silicate glasses failed against redox potentials in melts: under 80% of pairs were in order, and changes were worse than predicting none. A melt compensates each charge and these cells don't, and the errors follow the defect's charge, by about 1 eV for each unit.", "definitions": "A level is the Fermi level at which two relaxed charges are equal in energy, whatever barrier lies between them. A vertical level keeps the atoms of its first charge, and has no attraction between electron and hole. Each method's edges are its own highest filled and lowest empty levels of the same cell with nothing added. They can be tail states, and they and the film's own traps can lie on the miscoordinated atoms that a fast quench leaves. U is the level at which a charge gains an electron less that at which it loses one. It is given only at sites where every carrier is on or beside the defect, and the spin on the Fe changes in both steps with no bond between anions made or broken, so its mean needn't be the difference of the mean levels. A carrier counts as spread if under about half of it lies in a sphere of 15 atoms' volume. So small a cell can't hold a shallow, hydrogen-like state. A state with no unpaired electron is spin-restricted. Each method has its own state of each charge, which is the lowest that it found before any correction, except that one with a spread carrier has to be 0.7 eV lower to count, and one with a carrier trapped elsewhere 0.5 eV. Charges that weren't tried can be lower, as the film itself can trap further carriers. A bond is any contact within 0.45 Å of the covalent radii's sum that no third atom bridges at over 80°. But two cations, or two anions, that have two N or O neighbours in common count as bonded only if they share a filled orbital near the gap. Formation energies have the Fermi level at the method's own valence edge, and exchange atoms with bcc Fe. They leave out what the glass itself gained, where undoing the defect shows a gain. If the Fe held all the change, its formal valence would be the charge. An atom's spin or share is that in its Voronoi cell. Where a state lists contacts between the film's cations, two that have an N or O neighbour in common appear only if they share a filled orbital near the gap. A real bond can be missing from that list.", "charges_tried": ["+4", "+3", "+2", "+1", "0"], "site": "4 of 6", "place_angstrom": [4.16, 10.73, 10.69], "the_host_cells_atoms_by_number_of_bonds_in_r2scan": {"Hf": {"5": 1, "6": 12, "7": 23}, "O": {"2": 1, "3": 48, "4": 23}}, "structure_before_relaxing_made_from_the_r2scan_host": {"lattice_angstrom": [[10.731, 0.354, -0.204], [0.352, 11.184, -0.263], [-0.196, -0.263, 11.079]], "positions_angstrom": {"Hf1": [8.15, 4.39, 10.36], "Hf2": [6.52, 8.17, 0.96], "Hf3": [5.05, 9.75, 4.28], "Hf4": [5.68, 4.62, 1.51], "Hf5": [9.13, 2.59, 6.93], "Hf6": [9.93, 0.0, 9.22], "Hf7": [9.82, 0.9, 3.98], "Hf8": [9.76, 9.43, 1.29], "Hf9": [4.0, 7.22, 2.78], "Hf10": [4.37, 0.43, 7.4], "Hf11": [1.1, 4.89, 3.71], "Hf12": [6.21, 9.71, 9.57], "Hf13": [2.88, 9.16, 7.96], "Hf14": [6.88, 1.65, 9.15], "Hf15": [8.8, 4.62, 2.67], "Hf16": [0.75, 5.02, 8.54], "Hf17": [2.84, 2.95, 1.49], "Hf18": [4.22, 3.53, 9.6], "Hf19": [8.93, 1.56, 1.19], "Hf20": [5.09, 0.73, 1.25], "Hf21": [7.72, 10.66, 6.11], "Hf22": [0.79, 6.07, 0.69], "Hf23": [3.02, 6.62, 5.92], "Hf24": [1.5, 8.84, 3.81], "Hf25": [3.48, 6.77, 10.52], "Hf26": [1.32, 0.41, 6.57], "Hf27": [8.81, 7.66, 9.38], "Hf28": [3.44, 3.35, 5.3], "Hf29": [8.58, 8.11, 4.08], "Hf30": [6.67, 1.88, 3.67], "Hf31": [6.2, 4.93, 4.94], "Hf32": [9.03, 5.56, 6.01], "Hf33": [1.25, 0.03, 1.23], "Hf34": [10.7, 8.42, 6.75], "Hf35": [1.67, 1.64, 9.66], "Hf36": [5.88, 6.75, 8.15], "O37": [5.63, 9.95, 0.49], "O38": [5.1, 6.67, 1.01], "O39": [7.47, 6.11, 9.5], "O40": [10.81, 1.42, 2.28], "O41": [2.19, 3.48, 8.79], "O42": [7.95, 0.95, 5.09], "O43": [9.07, 11.05, 2.36], "O44": [10.54, 1.93, 5.62], "O45": [8.76, 2.49, 3.21], "O46": [7.03, 6.04, 6.59], "O47": [2.13, 6.72, 3.82], "O48": [0.91, 9.97, 7.49], "O49": [4.83, 2.74, 2.04], "O50": [7.5, 5.55, 1.09], "O51": [7.88, 6.13, 4.14], "O52": [3.53, 10.28, 5.97], "O53": [2.49, 0.38, 8.3], "O54": [5.38, 7.78, 9.98], "O55": [5.5, 0.1, 5.78], "O56": [1.67, 4.58, 1.75], "O57": [1.22, 2.21, 0.44], "O58": [6.34, -0.13, 8.14], "O59": [2.55, 7.16, 1.2], "O60": [5.06, 2.26, 8.2], "O61": [8.18, 8.28, 2.1], "O62": [4.12, 7.58, 7.42], "O63": [6.98, 1.55, 1.65], "O64": [10.22, 4.3, 7.11], "O65": [2.44, 3.2, 3.6], "O66": [2.91, 1.73, 6.24], "O67": [9.73, 9.28, 8.5], "O68": [1.78, 5.71, 10.11], "O69": [10.23, 11.03, 0.0], "O70": [3.05, 0.75, 1.72], "O71": [9.72, 6.76, 7.74], "O72": [7.91, 3.78, 5.74], "O73": [10.1, 5.19, 10.02], "O74": [3.5, 1.85, 10.62], "O75": [8.49, 0.78, 7.7], "O76": [9.36, 9.54, 5.64], "O77": [4.84, 5.41, 3.28], "O78": [4.58, 10.01, 8.48], "O79": [1.73, 8.3, 5.84], "O80": [1.09, 10.66, 4.57], "O81": [3.34, 9.27, 3.18], "O82": [6.86, 3.97, 3.11], "O83": [3.91, 4.5, 0.41], "O84": [5.89, 0.49, 10.49], "O85": [5.64, 8.46, 2.71], "O86": [1.08, 9.51, 1.84], "O87": [5.39, 2.95, 4.89], "O88": [10.1, 4.61, 4.29], "O89": [6.19, 3.38, 10.49], "O90": [7.15, 8.39, 8.21], "O91": [10.33, 7.99, -0.09], "O92": [2.65, 8.36, 9.71], "O93": [4.42, 7.64, 4.81], "O94": [6.98, 9.12, 4.89], "O95": [10.78, 1.75, 8.21], "O96": [1.06, -0.29, 10.27], "O97": [4.49, 5.06, 6.08], "O98": [8.91, 12.51, 9.95], "O99": [8.02, 9.16, -0.31], "O100": [4.52, 5.47, 9.13], "O101": [-0.42, 8.39, 3.39], "O102": [1.52, 6.6, 7.56], "O103": [5.43, 0.21, 3.24], "O104": [2.0, 4.79, 5.6], "O105": [8.94, 3.34, 11.97], "O106": [10.29, 6.02, 2.15], "O107": [8.04, 3.32, 8.59], "O108": [10.03, 7.14, 5.25], "Fe109": [4.16, 10.73, 10.69]}}, "gap_in_hse06_ev": 5.55, "gap_in_r2scan_ev": 4.42, "levels": [{"charges": "+4/+3", "above_valence_edge_in_hse06_ev": 0.24, "below_conduction_edge_in_hse06_ev": 5.31, "above_valence_edge_in_r2scan_ev": 0.16}, {"charges": "+3/+2", "above_valence_edge_in_hse06_ev": 1.93, "below_conduction_edge_in_hse06_ev": 3.62, "above_valence_edge_in_r2scan_ev": 1.41}, {"charges": "+2/+1", "above_valence_edge_in_hse06_ev": 3.78, "below_conduction_edge_in_hse06_ev": 1.77, "above_valence_edge_in_r2scan_ev": 2.83}, {"charges": "+1/0", "above_valence_edge_in_hse06_ev": 4.74, "below_conduction_edge_in_hse06_ev": 0.81, "above_valence_edge_in_r2scan_ev": 3.8}], "vertical_levels": [{"from_charge": "+4", "to_charge": "+3", "above_valence_edge_in_hse06_ev": 1.6, "below_conduction_edge_in_hse06_ev": 3.95}, {"from_charge": "+3", "to_charge": "+4", "above_valence_edge_in_hse06_ev": -0.8, "below_conduction_edge_in_hse06_ev": 6.35, "notes_on_hse06": ["Here it lies within the valence band."]}, {"from_charge": "+3", "to_charge": "+2", "above_valence_edge_in_hse06_ev": 3.31, "below_conduction_edge_in_hse06_ev": 2.24}, {"from_charge": "+2", "to_charge": "+3", "above_valence_edge_in_hse06_ev": 0.53, "below_conduction_edge_in_hse06_ev": 5.02}, {"from_charge": "+2", "to_charge": "+1", "above_valence_edge_in_hse06_ev": 4.94, "below_conduction_edge_in_hse06_ev": 0.61}, {"from_charge": "+1", "to_charge": "+2", "above_valence_edge_in_hse06_ev": 2.49, "below_conduction_edge_in_hse06_ev": 3.06}, {"from_charge": "0", "to_charge": "+1", "above_valence_edge_in_hse06_ev": 3.78, "below_conduction_edge_in_hse06_ev": 1.77}], "u_by_charge_in_hse06_ev": {"+3": 1.69, "+2": 1.85, "+1": 0.96}, "states_in_hse06": [{"charge": "+4", "unpaired_electrons": 4, "carriers": "on or beside the defect", "lowest_of_the_charges_tried_at_fermi_levels": "below 0.24 eV", "formation_energy_in_r2scan_ev": -5.39, "correction_included_in_hse06_ev": 2.01, "bonds_of_the_added_Fe": "O at 1.81, O at 1.81, O at 1.85, O at 1.96, O at 2.02 Å", "atoms_with_most_spin": [{"atom": "Fe109", "spin": 3.5}, {"atom": "O59", "spin": 0.15, "from_the_added_atom_angstrom": 1.8, "bonds": "Fe at 1.85, Hf at 2.07, Hf at 2.09 Å"}, {"atom": "O86", "spin": 0.13, "from_the_added_atom_angstrom": 2.0, "bonds": "Fe at 2.02, Hf at 2.06, Hf at 2.33, Hf at 2.35 Å"}, {"atom": "O37", "spin": 0.12, "from_the_added_atom_angstrom": 1.8, "bonds": "Fe at 1.81, Hf at 2.10, Hf at 2.35 Å"}], "other_minima": [{"uncorrected_energy_over_this_in_hse06_ev": -0.21, "unpaired_electrons": 6, "carriers": "some trapped elsewhere in the film"}, {"uncorrected_energy_over_this_in_hse06_ev": 0.16, "unpaired_electrons": 4}, {"uncorrected_energy_over_this_in_hse06_ev": 0.45, "unpaired_electrons": 4, "carriers": "some trapped elsewhere in the film"}], "unpaired_electrons_tried_in_either_method": [0, 2, 4, 6], "starts": {"HSE06": 4, "r²SCAN": 27}, "largest_force_ev_per_angstrom": 0.03, "relaxed_positions_of_atoms_that_moved_over_0.15_angstrom": {"Hf1": [8.12, 4.23, 10.32], "Hf2": [6.93, 7.53, 0.8], "Hf3": [5.41, 9.67, 3.9], "Hf4": [5.76, 4.45, 1.46], "Hf7": [9.71, 0.76, 4.04], "Hf8": [9.88, 9.43, 1.19], "Hf9": [4.23, 7.08, 2.79], "Hf11": [1.11, 5.07, 3.75], "Hf12": [5.99, 9.6, 9.61], "Hf14": [6.86, 1.47, 9.11], "Hf15": [8.84, 4.5, 2.79], "Hf16": [0.85, 5.16, 8.46], "Hf17": [2.78, 3.17, 1.53], "Hf18": [4.24, 3.39, 9.55], "Hf19": [8.77, 1.5, 1.21], "Hf20": [4.92, 0.89, 1.18], "Hf22": [0.45, 5.8, 0.56], "Hf24": [1.74, 8.95, 3.74], "Hf25": [3.62, 6.41, 10.54], "Hf27": [8.74, 7.76, 9.25], "Hf29": [8.83, 8.07, 3.95], "Hf33": [1.15, 0.44, 1.23], "Hf35": [1.53, 1.84, 9.65], "O37": [4.72, 10.13, 0.35], "O38": [5.22, 6.38, 0.99], "O40": [10.61, 1.46, 2.33], "O41": [2.22, 3.63, 8.8], "O42": [7.79, 0.81, 5.05], "O44": [10.39, 1.77, 5.67], "O45": [8.65, 2.36, 3.28], "O47": [2.32, 6.79, 3.8], "O52": [3.25, 10.22, 6.35], "O53": [2.5, 0.89, 8.25], "O54": [5.34, 7.64, 10.09], "O55": [5.39, -0.24, 5.75], "O56": [1.81, 4.95, 1.78], "O57": [1.16, 2.49, 0.51], "O58": [6.23, -0.29, 8.14], "O59": [2.94, 7.42, 1.21], "O61": [8.46, 8.13, 1.98], "O63": [6.84, 1.66, 1.63], "O65": [2.38, 3.42, 3.62], "O66": [2.94, 1.66, 6.0], "O67": [9.59, 9.37, 8.37], "O68": [1.66, 5.83, 10.19], "O70": [2.91, 0.99, 1.87], "O73": [10.1, 4.92, 9.94], "O76": [9.47, 9.61, 5.5], "O78": [4.33, 10.12, 8.65], "O80": [1.19, 10.71, 4.46], "O81": [3.55, 9.31, 2.73], "O84": [5.92, 0.31, 10.56], "O85": [5.89, 8.29, 2.4], "O86": [1.42, 9.64, 1.53], "O91": [10.26, 7.89, -0.19], "O92": [2.76, 8.41, 10.16], "O93": [4.44, 7.91, 4.68], "O94": [7.2, 9.06, 4.65], "O96": [1.01, -0.08, 10.29], "O99": [7.87, 9.09, -0.32], "O100": [4.57, 5.33, 9.04], "O101": [-0.11, 8.45, 3.22], "O102": [1.67, 6.92, 7.7], "O104": [2.01, 4.95, 5.71], "O107": [7.86, 3.28, 8.55], "O108": [10.18, 7.12, 5.19], "Fe109": [3.05, 8.93, 11.88]}}, {"charge": "+3", "unpaired_electrons": 5, "carriers": "on or beside the defect", "lowest_of_the_charges_tried_at_fermi_levels": "above 0.24 eV and below 1.93 eV", "formation_energy_in_r2scan_ev": -5.24, "correction_included_in_hse06_ev": 1.28, "bonds_of_the_added_Fe": "O at 1.89, O at 1.91, O at 1.97, O at 1.98, O at 2.32 Å", "atoms_with_most_spin": [{"atom": "Fe109", "spin": 4.22}, {"atom": "O59", "spin": 0.19, "from_the_added_atom_angstrom": 1.9, "bonds": "Fe at 1.89, Hf at 2.06, Hf at 2.06 Å"}, {"atom": "O92", "spin": 0.17, "from_the_added_atom_angstrom": 2.0, "bonds": "Fe at 1.97, Hf at 2.06, Hf at 2.13 Å"}, {"atom": "O37", "spin": 0.15, "from_the_added_atom_angstrom": 1.9, "bonds": "Fe at 1.91, Hf at 2.05, Hf at 2.21 Å"}], "other_minima": [{"uncorrected_energy_over_this_in_hse06_ev": 0.08, "unpaired_electrons": 5}], "unpaired_electrons_tried_in_either_method": [1, 3, 5], "starts": {"HSE06": 2, "r²SCAN": 23}, "largest_force_ev_per_angstrom": 0.016, "relaxed_positions_of_atoms_that_moved_over_0.15_angstrom": {"Hf1": [8.11, 4.25, 10.33], "Hf2": [6.89, 7.56, 0.82], "Hf3": [5.37, 9.67, 3.94], "Hf4": [5.73, 4.47, 1.47], "Hf7": [9.7, 0.79, 4.06], "Hf9": [4.21, 7.11, 2.78], "Hf11": [1.11, 5.06, 3.74], "Hf12": [5.97, 9.63, 9.64], "Hf13": [2.83, 8.99, 7.99], "Hf14": [6.86, 1.49, 9.1], "Hf15": [8.82, 4.52, 2.8], "Hf16": [0.84, 5.15, 8.48], "Hf17": [2.79, 3.18, 1.52], "Hf19": [8.76, 1.52, 1.22], "Hf20": [4.93, 0.86, 1.17], "Hf22": [0.45, 5.82, 0.57], "Hf24": [1.72, 8.96, 3.79], "Hf25": [3.59, 6.47, 10.53], "Hf27": [8.73, 7.78, 9.27], "Hf29": [8.81, 8.09, 3.96], "Hf33": [1.12, 0.47, 1.25], "Hf35": [1.56, 1.83, 9.66], "O37": [4.82, 10.13, 0.31], "O38": [5.2, 6.4, 1.0], "O40": [10.6, 1.51, 2.36], "O42": [7.79, 0.83, 5.07], "O44": [10.4, 1.81, 5.68], "O45": [8.62, 2.39, 3.29], "O47": [2.3, 6.81, 3.8], "O52": [3.26, 10.25, 6.27], "O53": [2.5, 0.86, 8.26], "O54": [5.36, 7.64, 10.1], "O55": [5.41, -0.21, 5.75], "O56": [1.81, 4.96, 1.78], "O57": [1.15, 2.5, 0.51], "O58": [6.24, -0.27, 8.14], "O59": [2.95, 7.47, 1.19], "O61": [8.43, 8.15, 2.0], "O63": [6.84, 1.65, 1.64], "O65": [2.35, 3.38, 3.59], "O66": [2.93, 1.68, 6.02], "O67": [9.61, 9.38, 8.39], "O68": [1.65, 5.81, 10.2], "O70": [2.91, 0.96, 1.84], "O73": [10.09, 4.93, 9.96], "O76": [9.47, 9.61, 5.52], "O78": [4.35, 10.09, 8.58], "O81": [3.54, 9.3, 2.98], "O85": [5.86, 8.32, 2.41], "O86": [1.41, 9.68, 1.56], "O92": [2.75, 8.34, 9.95], "O93": [4.56, 7.73, 4.74], "O94": [7.2, 9.06, 4.69], "O96": [1.01, -0.08, 10.32], "O100": [4.58, 5.34, 9.06], "O101": [-0.13, 8.45, 3.22], "O102": [1.64, 6.84, 7.67], "O107": [7.87, 3.29, 8.56], "Fe109": [2.95, 9.02, 11.78]}}, {"charge": "+2", "unpaired_electrons": 4, "carriers": "on or beside the defect", "lowest_of_the_charges_tried_at_fermi_levels": "above 1.93 eV and below 3.78 eV", "formation_energy_in_r2scan_ev": -3.82, "correction_included_in_hse06_ev": 0.69, "bonds_of_the_added_Fe": "O at 1.98, O at 2.03, O at 2.18, O at 2.19, O at 2.22 Å", "atoms_with_most_spin": [{"atom": "Fe109", "spin": 3.7}], "unpaired_electrons_tried_in_either_method": [0, 2, 4], "starts": {"HSE06": 2, "r²SCAN": 19}, "largest_force_ev_per_angstrom": 0.031, "relaxed_positions_of_atoms_that_moved_over_0.15_angstrom": {"Hf2": [6.83, 7.64, 0.86], "Hf3": [5.29, 9.66, 3.97], "Hf12": [6.02, 9.65, 9.64], "Hf13": [2.84, 9.01, 8.0], "Hf20": [4.98, 0.82, 1.17], "Hf24": [1.65, 8.93, 3.78], "Hf25": [3.56, 6.56, 10.52], "Hf29": [8.75, 8.09, 4.01], "Hf33": [1.14, 0.32, 1.24], "Hf35": [1.58, 1.78, 9.67], "O37": [5.0, 10.1, 0.31], "O38": [5.12, 6.46, 0.99], "O40": [10.66, 1.51, 2.33], "O42": [7.82, 0.86, 5.07], "O52": [3.29, 10.24, 6.24], "O53": [2.5, 0.75, 8.29], "O54": [5.39, 7.65, 10.07], "O55": [5.39, -0.17, 5.75], "O56": [1.77, 4.78, 1.8], "O57": [1.17, 2.38, 0.5], "O61": [8.38, 8.18, 2.04], "O66": [2.93, 1.67, 6.08], "O70": [2.94, 0.87, 1.82], "O78": [4.4, 10.06, 8.55], "O81": [3.48, 9.26, 2.91], "O85": [5.8, 8.31, 2.46], "O86": [1.26, 9.61, 1.7], "O92": [2.77, 8.36, 9.93], "O94": [7.13, 9.07, 4.71], "O101": [-0.23, 8.44, 3.32], "O102": [1.61, 6.8, 7.65], "Fe109": [3.04, 9.06, 11.82]}}, {"charge": "+1", "unpaired_electrons": 3, "carriers": "on or beside the defect", "lowest_of_the_charges_tried_at_fermi_levels": "above 3.78 eV and below 4.74 eV", "formation_energy_in_r2scan_ev": -0.99, "correction_included_in_hse06_ev": 0.31, "bonds_of_the_added_Fe": "O at 2.12, O at 2.15, O at 2.15, O at 2.20, O at 2.38, Hf at 2.81 Å", "atoms_with_most_spin": [{"atom": "Fe109", "spin": 3.07}], "unpaired_electrons_tried_in_either_method": [1, 3, 5], "starts": {"HSE06": 2, "r²SCAN": 21}, "largest_force_ev_per_angstrom": 0.03, "relaxed_positions_of_atoms_that_moved_over_0.15_angstrom": {"Hf13": [2.8, 9.14, 8.21], "Hf25": [3.58, 6.63, 10.59], "Hf26": [1.45, 0.26, 6.41], "O37": [5.38, 9.9, 0.5], "O44": [10.54, 1.77, 5.72], "O79": [1.65, 8.29, 5.71], "O80": [1.13, 10.64, 4.39], "O86": [1.16, 9.48, 1.7], "O92": [2.71, 8.4, 9.99], "O95": [10.6, 1.88, 8.43], "O102": [1.53, 6.78, 7.63], "Fe109": [3.2, 8.93, 12.01]}}, {"charge": "0", "unpaired_electrons": 2, "carriers": "on or beside the defect", "lowest_of_the_charges_tried_at_fermi_levels": "above 4.74 eV", "formation_energy_in_r2scan_ev": 2.81, "bonds_of_the_added_Fe": "O at 2.06, O at 2.11, O at 2.14, O at 2.22, Hf at 2.68 Å", "atoms_with_most_spin": [{"atom": "Fe109", "spin": 2.9}, {"atom": "Hf33", "spin": -0.23, "from_the_added_atom_angstrom": 2.7, "bonds": "O at 2.03, O at 2.05, O at 2.06, O at 2.08, O at 2.23, O at 2.31, Fe at 2.68 Å"}, {"atom": "Hf25", "spin": -0.18, "from_the_added_atom_angstrom": 2.7, "bonds": "O at 2.07, O at 2.08, O at 2.12, O at 2.14, O at 2.16, O at 2.22, O at 2.43 Å"}, {"atom": "Hf9", "spin": -0.1, "from_the_added_atom_angstrom": 2.8, "bonds": "O at 2.04, O at 2.06, O at 2.12, O at 2.16, O at 2.19, O at 2.20, O at 2.22 Å"}], "other_minima": [{"uncorrected_energy_over_this_in_hse06_ev": 0.18, "unpaired_electrons": 4}], "unpaired_electrons_tried_in_either_method": [0, 2, 4], "starts": {"HSE06": 3, "r²SCAN": 17}, "largest_force_ev_per_angstrom": 0.024, "relaxed_positions_of_atoms_that_moved_over_0.15_angstrom": {"Hf13": [2.78, 9.15, 8.28], "Hf25": [3.6, 6.59, 10.64], "Hf26": [1.46, 0.25, 6.4], "O37": [5.4, 9.98, 0.47], "O38": [5.26, 6.54, 1.07], "O44": [10.55, 1.76, 5.71], "O50": [7.59, 5.43, 1.09], "O70": [3.02, 0.93, 1.83], "O79": [1.62, 8.29, 5.7], "O80": [1.13, 10.61, 4.39], "O81": [3.36, 9.26, 3.02], "O86": [1.13, 9.42, 1.69], "O92": [2.69, 8.35, 10.02], "O95": [10.6, 1.88, 8.44], "O102": [1.53, 6.81, 7.65], "Fe109": [2.99, 8.82, 12.0]}}]}